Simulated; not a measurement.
{"formula": "Ti3SnO", "space_group": "Pm-3m", "property": "magnetic ground state among collinear orders", "method": {"name": "r²SCAN", "program": "dft", "known_error": "On metals with no moment on V to Ni or in an f shell in our tests, it told rightly whether a magnet has a net moment or is an antiferromagnet in 4 of 7, gave moments to 7 of 18 that have no magnetic order, and made weak magnets' moments several times too large. Its competing phases and elements may have used one too. Put on one zero, their energies agreed within 0.13 meV per atom in nine of ten, but about one magnetic run in fifty ended in another state."}, "notes": ["The moments are spins alone, and a site's is that within a sphere whose radius is about 0.4 of its atom's shortest bond.", "The values with spin–orbit coupling rest on a further run, with no atom moved and the spins started along c. All the others leave it out.", "r²SCAN can give a metal moments that are too large, or that the real one lacks, and can choose the wrong order."], "caution": "Some of these results are doubtful; see the notes after them.", "structure": {"cell": {"a": 4.207}, "sites": [["Ti", "3c", 0, 0.5, 0.5], ["Sn", "1a", 0, 0, 0], ["O", "1b", 0.5, 0.5, 0.5]], "relaxed_in": "r²SCAN", "starting_structure": "a calculated one from the Open Quantum Materials Database"}, "values": {"magnetic_order": "ferromagnetic", "kind_of_order_is_decided_in_this_method": true, "net_moment_μB_per_formula_unit": 3.35, "magnetisation_T": 0.52, "site_moments_μB": {"Ti": 0.64, "O": 0.06}, "spin_polarisation_at_fermi_level_percent": -9, "with_spin_orbit": {"sizes_of_spin_moments_μB": {"Ti": 0.66}, "net_spin_moment_μB_per_formula_unit": 3.42}, "without_it_on_the_same_k_points": {"sizes_of_spin_moments_μB": {"Ti": 0.66}, "net_spin_moment_μB_per_formula_unit": 3.42}, "list_of_orders": [{"order": "parallel spins", "energy_meV_per_magnetic_atom": 0}, {"order": "spins opposed in 1/4 of the Ti–Ti pairs at 2.97 Å and half of the bridged Ti–Ti pairs at 4.21 Å", "energy_meV_per_magnetic_atom": 12.7}, {"order": "spins opposed in all of the bridged Ti–Ti pairs at 4.21 Å (0.9 μB on only 1/3 of the Ti)", "energy_meV_per_magnetic_atom": 35}]}, "ground_state": {"method": "r²SCAN", "program": "dft", "energy_above_hull_meV_per_atom": 92}, "notes_on_the_results": {"notes": ["By their coarse meshes of k-points, the list's energies can be several meV off.", "The polarisation is averaged over about 0.1 eV, and is negative since it favours the minority spin.", "Another structure of this formula, one from OQMD in space group Cmcm, lies 33 meV per atom below the crystal.", "The pairs that O bridges at over 140° are Ti–O–Ti at 4.21 Å (180°).", "This is the lowest state found from seven collinear starts. The list's distances and energies, per Ti, are from rougher runs with fewer k-points, on the structure relaxed from parallel spins. With the two compared states relaxed and with the full k-points, the best other state lies 9.9 meV per Ti higher. The best other state turns over less often than the simplest orders do, as with two layers up and two down. Against parallel spins, one of the simplest lies at +31 meV per Ti with the full k-points, and any that had only a rougher run may lie lower. The list leaves out further states, from +35 up."]}}